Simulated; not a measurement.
{"fragment": "Si2H6", "formula": "Si2H6", "covered_by": "Si*, 18 in the cell, or 11.8 a nm²", "face": "TaSi₂(10-12)", "about": "Part of a network of reactions for the thermal atomic layer deposition of TaSi2 on itself. The slab was cut from the crystal at rev-vdW-DF2's lattice (a = 4.800, c = 6.586 Å), and is 7.6 Å thick, with its lowest 52% of atoms held and Si outermost. In rev-vdW-DF2 it had the lowest surface energy of 24 endings of 6 low-index faces that aren't polar, each in its smallest cell, at chemical potentials midway between those of the film's equilibria with its two neighbouring solids. In rev-vdW-DF2's tests of this slab with Cl, CO and an adatom, a finer k-mesh than the energies' moved an energy of adsorption by up to 0.009 eV (0.6%), a wider cell (where the site was the same) by 0.01 eV (0.7%), and more held layers by 0.06 eV (3.8%), where the percentages are of those energies' mean size.", "method": "Plane-wave PAW DFT in our DFT code. rev-vdW-DF2 made the structures and vibrations, from starts that learned potentials proposed, and r²SCAN+rVV10, optB88-vdW and RPBE are single points on those structures. optB88-vdW is close kin to rev-vdW-DF2, so their agreement shows little. RPBE has no dispersion, so it binds large fragments too weakly, to the slab and to each other. A star marks what is adsorbed. Energies are electronic, with no zero-point energy unless they say so. PET-MAD ran with D3 dispersion. The slab is Ta27Si60, with its lowest 45 atoms held, in a cell of 1.53 nm² by 27.5 Å, with a dipole correction. Its k-mesh is 2×2 shifted for structures and 3×3 shifted for energies, which are extrapolated from a Gaussian smearing of 0.2 eV. Each energy had a search for lower electronic states. rev-vdW-DF2's also tested for a magnet, and the other methods have spin only where it found one. In a bond or a structure the slab's atoms are marked (s) and the layer's (l), and z is from the slab's highest atom under the layer alone. Atoms count as bonded within 1.22 times the sum of their covalent radii plus 0.1 Å, and hollows of different stacking aren't told apart. Wavenumbers are with the slab held still, so by the reduced mass the stretch of a bond to one of its atoms is too low, by up to about half where that atom is much the lighter. The layer is held still too, so the stretch of a heavy atom's bond to one of its light atoms can be several times too low. The layer serves as the surface. Its atoms stay near their places in the lowest arrangement found in which all touch the slab, and none of the slab's moves by over about 1.8 Å. Each energy is taken against that layer alone. Whatever the equation names is added to the whole layer. Whether such a layer would form, or last at a process's temperature, isn't tested here.", "the_layer_alone_in_rev-vdW-DF2": {"copies_by_their_bonds": {"Si to 1 Si and 1 Ta": 5, "Si to 3 Si and 1 Ta": 4, "Si to 2 Si and 2 Ta": 4, "Si to 1 Si": 2, "Si to 4 Si and 2 Ta": 1, "Si to 1 Si and 2 Ta": 1, "no bond to the slab": 1}, "contacts_of_bonding_length_between_copies": {"Si–Si": 20}, "it_rebuilds_the_face": "It moves atoms of the slab by up to about 1.6 Å."}, "known_errors": ["Against 9 binding energies of H, O and small molecules on Ru, Rh and Ir, derived from measurements, the mean absolute error was 0.33 eV (29% of the mean size) in rev-vdW-DF2, 0.49 (43%) in r²SCAN+rVV10, 0.33 (29%) in optB88-vdW and 0.29 (25%) in RPBE. In rev-vdW-DF2, all of them were too strong. RPBE's error is mostly that of NH₃ and two alkanes, which it binds too weakly or not at all. In rev-vdW-DF2, 7 differences between them of over 0.2 eV (0.61 on average) were 25% off, and 100% had the right sign. So rev-vdW-DF2 missed our pass mark (0.2 eV and 25%, with differences under 50% off and 85% right in sign). Trends between faces are barely tested. No measured case had a halogen, a precursor or a large ligand, or was on Mo or a compound.", "That check is of clean faces. Among spectators only two values were checked, water's binding among O on Ru and CO's barrier to burning among O on Rh (with 0.44 of a layer, against the measured 0.5), and the mean absolute error was 0.18 eV (20% of the mean size) in rev-vdW-DF2, 0.33 (37%) in r²SCAN+rVV10, 0.18 (21%) in optB88-vdW and 0.27 (30%) in RPBE. These are too few for a pass.", "A lower arrangement may exist. A fragment that is no step's reactant has seldom had such a start.", "Of 161 random states and tops on covered faces, a search twice as long from another seed found one lower by over 0.1 eV for 29 (18%), by 1.12 eV at most, and only a higher one for 25. It found one for 1 of the 2 that had none.", "In 14 random cases with no spin in the narrower cells, VASP's r²SCAN+rVV10 gave the saddles' heights over their two ends within 0.008 eV of this program's on average (1.0% of their mean size), and 0.04 eV at worst."], "search": "The learned potential PET-MAD relaxed 40 starts, and then 16 changes to the lowest. The starts brought the free molecule down onto the layer, so a lower form may lie behind a barrier. Another learned potential relaxed the lowest again, with more starts. DFT relaxed 5 of the proposed structures.", "reaction": "Si2H6(g) → Si2H6*", "its_energy_eV": {"covered": {"rev-vdW-DF2": -0.48, "r²SCAN+rVV10": -0.46, "optB88-vdW": -0.56, "RPBE": 0.28, "range": "0.84 eV, 189% of their mean size (0.10 eV without RPBE)", "signs": "differ, but only by RPBE's"}}, "in_rev-vdW-DF2": {"bonded": "no bond to the slab", "bonded_on_the_clean_face": "Si to 1 Si and 2 Ta; H to 1 Ta; Si to 1 Si and 1 Ta; H to 1 Si", "bonds_to_the_slab_Å": "none, and the nearest contact is 3.02 Å", "own_bonds_Å": {"Si1–H2": 1.5, "Si1–H3": 1.5, "Si1–H4": 1.5, "Si1–Si5": 2.35, "Si5–H6": 1.49, "Si5–H7": 1.5, "Si5–H8": 1.5}, "bader_charge_e": -0.05, "bader_charges_e": {"Si1": 1.9, "H2": -0.65, "H3": -0.65, "H4": -0.67, "Si5": 1.95, "H6": -0.65, "H7": -0.66, "H8": -0.65}, "work_function_eV": {"the_layer_alone": 4.92, "with_it": 4.89}, "wavenumbers_cm-1": "36 42 55 75 94 140 206 381 381 415 595 599 795 873 891 895 908 914 2106 2127 2137 2138 2145 2158"}, "notes": ["Si2H6* is bound differently on the clean face (Si to 1 Si and 2 Ta; H to 1 Ta; Si to 1 Si and 1 Ta; H to 1 Si), so the two faces' values are of unlike states."], "doubts": ["Some of these results are doubtful; see the notes after them."], "notes_on_the_results": {"doubts": ["On PET-MAD 13 of 40 starts of Si2H6* on the clean face broke up, so it may split as it lands. Its state is only the lowest that stayed whole."]}, "run_times": ["a search for a fragment's layers with the learned potential PET-MAD (120 atoms): 3,167 s on 16 vCPUs (AMD EPYC).", "anneals by molecular dynamics, and relaxations with a learned potential, and not DFT (105 atoms): 94 s on one shared H100.", "relaxations with a learned potential, and not DFT, 2 runs (105 to 113 atoms): 2 to 6 s each on one shared H100.", "rev-vdW-DF2 relaxation of a slab in our DFT code, 9 runs (105 to 113 atoms): 73 to 805 s each on 16 vCPUs (AMD EPYC, Intel Xeon).", "rev-vdW-DF2 single point on a slab in our DFT code, with a search for lower electronic states, 4 runs (105 to 113 atoms): 32 to 478 s each on 16 vCPUs (AMD EPYC).", "a search for a fragment's poses with the learned potential PET-MAD (113 atoms): 355 s on 16 vCPUs (Intel Xeon).", "r²SCAN+rVV10 single point on a slab in our DFT code, with a search for lower electronic states, 2 runs (105 to 113 atoms): 465 to 628 s each on 16 vCPUs (Intel Xeon).", "optB88-vdW single point on a slab in our DFT code, with a search for lower electronic states, 2 runs (105 to 113 atoms): 74 to 91 s each on 16 vCPUs (AMD EPYC).", "RPBE single point on a slab in our DFT code, with a search for lower electronic states, 2 runs (105 to 113 atoms): 79 to 82 s each on 16 vCPUs (AMD EPYC).", "rev-vdW-DF2 force constants of an adsorbate by finite differences in our DFT code, 2 runs (113 atoms): 541 to 611 s each on 16 vCPUs (AMD EPYC, Intel Xeon)."]}